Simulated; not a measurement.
{"formula": "LiMo2(PO4)3", "space_group": "P-1", "property": "relaxed structure and formation energy", "method": {"name": "r²SCAN+U (U = 2.7 eV on Mo)", "program": "dft", "known_error": "On oxides and halides with a U in our tests, it missed measured formation enthalpies by 0.03 eV per atom and volumes by 1% on average. Its competing phases and elements may have used any of our builds. Put on one zero, their energies agreed within 0.13 meV per atom in nine of ten, but about one magnetic run in fifty ended in another state."}, "notes": ["DFT took every step of the relaxation. No distortion of lower symmetry was looked for, except any that an order of spins or orbitals brings, so the crystal may be unstable against one.", "The hull is built from a list of measured and predicted phases of these elements, in the same method. Most of those were relaxed by a learned potential and then loosely by DFT, which in a few left the potential's cell as it was.", "The energies of the metals with a U, and of O₂, F₂ and Cl₂, each have a shift that is fitted to measured formation enthalpies.", "A label such as Mo1 counts that element's sites, in the structure's order.", "The formation energy is relative to bcc Li, Mo's fitted energy, black P (measured enthalpies usually start from red P or else from white P, which lies higher) and O₂'s fitted energy.", "The gap in r²SCAN+U may be too narrow, but a U on Mo or W can also open a gap in a crystal that is really a metal.", "r²SCAN+U can choose the wrong magnetic order, or give one to a crystal that really has none."], "caution": "Some of these results are doubtful; see the notes after them.", "values": {"formation_energy_eV_per_atom": -2.37, "energy_above_hull_meV_per_atom": 6, "band_gap_eV": 1.74, "gap_is_direct": false, "least_direct_gap_eV": 1.77, "density_g_per_cm3": 3.41, "volume_Å3_per_atom": 13.07, "magnetic_order": "antiferromagnetic", "kind_of_order_is_decided_in_this_method": true, "net_moment_μB_per_formula_unit": 0.0, "dimensions_of_bonding": 3, "is_polar": false, "nearest_neighbours_Å": {"P–O": 1.5, "Li–O": 1.92, "Mo–O": 1.95}, "neighbours": {"Li": "5 O (3 at 1.92 to 1.97, 1 at 2.25 and 1 at 2.57 Å) [1 more O at 3.01 Å]", "Mo1 and Mo2": "6 O at 1.95 to 2.12 Å [MoO₆ octahedron, angles 80 to 99°]", "P1, P2 and P3": "4 O at 1.50 to 1.56 Å", "O1": "1 P at 1.56 Å, 1 Mo at 2.03 Å and 1 Li at 2.25 Å", "O2, O4, O5, O6, O7, O8 and O12": "1 P at 1.50 to 1.55 Å and 1 Mo at 1.95 to 2.05 Å (P–O–Mo 139 to 166°)", "O3, O9 and O10": "1 P at 1.54 to 1.55 Å, 1 Li at 1.92 to 1.97 Å and 1 Mo at 2.06 to 2.12 Å", "O11": "1 P at 1.53 Å, 1 Mo at 2.00 Å (P–O–Mo 153°) and 1 Li at 2.57 Å"}, "shortest_distances_of_other_pairs_Å": {"Li–P": 2.8, "Li–Mo": 3.02}, "lowest_mixture_of_other_formulas": [{"formula": "LiMoP2O7", "space_group": "P2_1", "share_of_atoms": 0.611, "formation_energy_eV_per_atom": -2.456, "structure_is_from": "the Materials Project"}, {"formula": "MoO(PO4)", "space_group": "P4/n", "share_of_atoms": 0.389, "formation_energy_eV_per_atom": -2.251, "structure_is_from": "the Materials Project"}], "energy_above_that_mixture_meV_per_atom": 6}, "structure": {"cell": {"a": 8.439, "b": 8.39, "c": 8.978, "alpha": 63.12, "beta": 62.74, "gamma": 60.56}, "sites": [["Li", "2i", 0.2539, 0.0744, 0.3655], ["Mo", "2i", 0.1526, 0.6463, 0.5559], ["Mo", "2i", 0.3584, 0.8417, 0.9294], ["P", "2i", 0.0395, 0.9713, 0.7417], ["P", "2i", 0.2402, 0.4725, 0.2433], ["P", "2i", 0.4712, 0.2447, 0.7508], ["O", "2i", 0.0074, 0.8225, 0.7106], ["O", "2i", 0.0333, 0.4983, 0.2907], ["O", "2i", 0.0448, 0.1436, 0.5728], ["O", "2i", 0.1146, 0.9717, 0.1003], ["O", "2i", 0.2391, 0.8845, 0.7616], ["O", "2i", 0.2696, 0.5232, 0.3721], ["O", "2i", 0.3049, 0.6013, 0.0591], ["O", "2i", 0.3384, 0.4473, 0.685], ["O", "2i", 0.3337, 0.8031, 0.3922], ["O", "2i", 0.3718, 0.2636, 0.2483], ["O", "2i", 0.3953, 0.093, 0.7913], ["O", "2i", 0.4918, 0.2274, 0.9185]], "relaxed_in": "r²SCAN+U (U = 2.7 eV on Mo)", "before_relaxation": {"source": "a calculated one from the Materials Project", "space_group": "P-1", "cell": {"a": 8.528, "b": 8.533, "c": 9.164, "alpha": 62.29, "beta": 62.58, "gamma": 60.52}, "sites": [["Li", "2i", 0.241, 0.0734, 0.3687], ["Mo", "2i", 0.1529, 0.6428, 0.5536], ["Mo", "2i", 0.3554, 0.8501, 0.9297], ["P", "2i", 0.0385, 0.966, 0.746], ["P", "2i", 0.2471, 0.4632, 0.2521], ["P", "2i", 0.467, 0.2471, 0.7539], ["O", "2i", 0.0111, 0.8274, 0.6995], ["O", "2i", 0.0378, 0.4909, 0.2988], ["O", "2i", 0.0407, 0.1468, 0.585], ["O", "2i", 0.1148, 0.9953, 0.0911], ["O", "2i", 0.2376, 0.8781, 0.7673], ["O", "2i", 0.2797, 0.4909, 0.3906], ["O", "2i", 0.3048, 0.6057, 0.0767], ["O", "2i", 0.3339, 0.4508, 0.6995], ["O", "2i", 0.3348, 0.7933, 0.3874], ["O", "2i", 0.3726, 0.259, 0.2442], ["O", "2i", 0.394, 0.1007, 0.7789], ["O", "2i", 0.4916, 0.2084, 0.9252]]}}, "notes_on_the_results": {"notes": ["The lowest orders that were compared lie within 1 meV per magnetic atom of each other, so in this method the crystal would order only below about 10 K, if at all, unless other pairs of spins couple more strongly.", "Through its 5 O, Li shares edges with 2 Mo and 1 P, and corners with 1 Mo and 3 P. Through its 6 O, Mo1 shares an edge with 1 Li, and corners with 1 Li and 6 P. Through its 6 O, Mo2 shares an edge with 1 Li, and corners with 6 P. Through its 4 O, P1 shares corners with 2 Li and 4 Mo. Through its 4 O, P2 shares corners with 1 Li and 4 Mo. Through its 4 O, P3 shares an edge with 1 Li, and corners with 4 Mo.", "Started from a learned potential's guess instead, DFT ends with 6 of the 36 atoms over 0.15 Å from the places that are given, by up to 0.71 Å for Li, in a cell that is strained by up to 2%, and with other spins. That is 45 meV lower for all 36 atoms together, though on another k-mesh.", "Another structure of this formula, one from the Materials Project in space group P2_1/c, lies 5 meV per atom below the crystal, which counts as a tie, and its volume is about 4% smaller.", "Occupations of the d shells' natural orbitals, out of 1 for each spin, with U = 2.7 eV on Mo: Mo1, majority 0.98, 0.97, 0.34, 0.31, 0.27 and minority 0.30, 0.29, 0.20, 0.14, 0.13; Mo2, majority 0.97 × 2, 0.34, 0.30, 0.26 and minority 0.31, 0.28, 0.20, 0.14, 0.13.", "The electrons with a U may settle in several states, and this is the lowest that a search found in this cell.", "The band gap is indirect, from the zone-boundary point k = (0, 0.5, 0) to a point near k = (0.53, 0.34, 0.66). The least direct gap lies at a point near k = (0.33, 0.6, 0.33). Here k is in the reciprocal axes of the conventional cell."]}, "run_times": {"relaxation_and_ground_state": ["The learned potential PET-MAD, first guess at the structure, which DFT may not use (36 atoms): 16 s on 4 vCPUs (AMD EPYC).", "r²SCAN+U single point, 93 runs: from 14 s (36 atoms, 3×3×3 k-mesh, spin-polarised, light settings) to 3.4 min (36 atoms, 100 k-points, spin-polarised) on 16 vCPUs (Intel Xeon), summing to 60 min.", "r²SCAN+U search for the lowest filling of the orbitals, 2 runs (36 atoms, 8 k-points, spin-polarised, light settings): 1.9 to 6.7 min each on 16 vCPUs (Intel Xeon).", "r²SCAN+U search for the lowest filling of the orbitals, 2 runs (36 atoms, 8 k-points, spin-polarised, light settings): 63 s to 1.9 min each on 4 vCPUs (Intel Xeon).", "r²SCAN+U relaxation, 3 runs (36 atoms, 3×3×3 k-mesh, spin-polarised): from 91 s (11 steps) to 2.4 min (8 steps) on 16 vCPUs (Intel Xeon), summing to 6.2 min.", "r²SCAN+U single point with band energies, 2 runs (36 atoms, 100 k-points, spin-polarised): 3.0 min (bands at 76 k-points) and 3.1 min (bands at 119 k-points) on 16 vCPUs (Intel Xeon).", "Together these used 22 vCPU-hours."]}}